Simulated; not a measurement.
{"formula": "NiPtGe2", "space_group": "Pmc2_1", "property": "optical response and colour of a metal", "method": {"name": "r²SCAN", "program": "dft", "known_error": "In our tests on 21 metals, its reflectance near 633 nm missed the measured one by 4 percentage points in the median, but by 19 to 28 in copper, TiN and AuAl₂, and in an earlier test by 38 in VN."}, "notes": ["The spectrum is that of independent particles, without local fields or spin–orbit coupling. The free electrons' damping isn't calculated, but taken as 0.1 eV. The transitions between bands are smeared by 0.1 eV, and their lifetimes, which would smooth peaks and dips, are left out.", "A reflectance is a flat surface's at normal incidence, and the colour is that of its mirror reflection in daylight. They and ε are means over polarisations. The film is free-standing and has that mean ε, and the sunlight is AM1.5G. The sphere is far smaller than the wavelength, and a value for a range is a mean over photon energy.", "The lowest plasmon is taken as the first energy at which ε₁ rises through zero with an ε₂ under 2, or under 5 if that zero is sharp. The strongest peak of energy loss can lie far higher. Over 8 eV ε₁ often grazes zero, so the plasmon can be many eV wide, and another zero could have counted. Its energy hasn't been tested against measurement."], "caution": "The crystal's structure or ground state is in some doubt; see the notes after the results.", "structure": {"cell": {"a": 3.569, "b": 6.026, "c": 5.526}, "sites": [["Ni", "2a", 0, 0.0497, 0], ["Pt", "2b", 0.5, 0.4344, 0.0013], ["Ge", "2a", 0, 0.3159, 0.319], ["Ge", "2b", 0.5, 0.1433, 0.6941]], "relaxed_in": "r²SCAN", "starting_structure": "a calculated one from the Open Quantum Materials Database"}, "values": {"unscreened_plasma_energy_of_free_electrons_eV": 4.34, "least_unscreened_plasma_energy_over_polarisations_eV": 3.38, "polarisation_of_plasmon_and_onset": "along a", "lowest_plasmon_eV": 18.95, "interband_onset_eV": null, "reflectance_percent": {"450 nm": 48, "550 nm": 54, "633 nm": 56, "650 nm": 55}, "permittivity_at_633_nm": {"ε1": 2.6, "ε2": 25}, "interband_ε2": {"0.5 eV": 61, "0.75 eV": 43, "1 eV": 28, "1.25 eV": 24, "1.5 eV": 24, "2 eV": 24, "3 eV": 16, "5 eV": 11}, "colour_CIELAB": {"L*": 79, "a*": -1, "b*": 5, "C*": 5}, "sunlight_absorbed_by_an_opaque_piece_percent": 44, "daylight_through_a_10_nm_film_percent": 21, "width_of_hyperbolic_range_eV": 0.0, "absorption_of_a_small_sphere_in_water_um2_per_um3": {"400 to 700 nm": 13, "700 to 1350 nm": 5.3}, "mean_interband_ε2_from_800_to_2500_nm": 34}, "ground_state": {"method": "r²SCAN", "program": "dft", "energy_above_hull_meV_per_atom": 9, "magnetic_order": "none"}, "notes_on_the_results": {"notes": ["The free electrons' plasma energy is 4.34 eV (4.8 along a, 3.4 along b and 4.7 along c). The plasmon is given for light polarised along a, where the crystal conducts best. That polarisation's ε₁ first rises through zero at 1.31 eV, but with an ε₂ of 29 that is too damped to count as a plasmon. The lowest zero that is sharp, or has little loss, is the plasmon at 18.95 eV.", "Up to 8 eV, the mean ε₂ of the transitions between bands has a local peak of 64 at 0.6 eV. For light polarised along a, the ε₂ of the transitions between bands is already over 1 at 0.3 eV, the lowest energy that is looked at, so no onset is given. A clear window, in which it stays under 1 just above the plasmon, is looked for only where the plasmon lies under 5 eV.", "At 633 nm, by axis, ε is −3.3 + 30i along a, 3.0 + 28i along b and 8.1 + 19i along c. Depending on the polarisation, it reflects 62% along a, 57% along b and 48% along c, a contrast of 13 points by the unrounded values.", "The absorption of a small sphere of it in water has no strong, clear peak between 0.5 and 5 eV, but rises to 47 μm² per μm³ by 5 eV. The sphere's plasmon needs ε₁ near −3.5 and a small ε₂.", "From 1.89 eV to 3.19 eV, ε₁ is negative for one polarisation and positive for another, and that is the widest of several such stretches. But to count as hyperbolic it has to be larger in size than ε₂ in both, and no such range is 0.05 eV wide. Within that stretch it comes nearest at 2.40 eV, where ε is −4.9 + 19i along a, −0.23 + 19i along b and 6.1 + 20i along c.", "The remaining notes are on the crystal's structure and ground state.", "The crystal lies 9 meV per atom above another structure of this formula, one from OQMD in space group P2_1/m."]}, "run_times": {"this_property": ["r²SCAN single point with independent-particle optics (8 atoms, 504 k-points, 252-point k-mesh for the optics, 123 bands, k·p interpolation between the k-points): 2.1 min on 4 vCPUs (AMD EPYC)."]}}